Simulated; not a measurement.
{"formula": "Mg5Sn6", "space_group": "C2/m", "property": "relaxed structure and formation energy", "method": {"name": "r²SCAN", "program": "dft", "known_error": "On alloys and other crystals with few anions or none in our tests, it missed measured formation enthalpies by 0.05 eV per atom and volumes by 1.5% on average. Its competing phases and elements may have used any of our builds. Put on one zero, their energies agreed within 0.13 meV per atom in nine of ten, but about one magnetic run in fifty ended in another state."}, "notes": ["The values with spin–orbit coupling rest on a further run, with no atom moved. All the others leave it out.", "The hull is built from a list of measured and predicted phases of these elements, in the same method. Most of those were relaxed by a learned potential and then loosely by DFT, which in a few left the potential's cell as it was.", "The states at the Fermi level are averaged over about 0.1 eV.", "A label such as Mg1 counts that element's sites, in the structure's order.", "The formation energy is relative to hcp Mg and grey Sn.", "Our list of phases has no other structure of this formula, so none was compared.", "r²SCAN puts grey tin, the reference for Sn, about 0.1 eV per atom too far below white tin, the metal (against the real difference in Mehl et al., arXiv:2010.07168). So a metal's formation energy can be about 0.1 eV too high for each Sn atom, as our fit to measured intermetallics also finds, with a wide scatter. That changes its energy above the hull only where elemental Sn is a competing phase."], "caution": "Some of these results are doubtful; see the notes after them.", "values": {"formation_energy_eV_per_atom": -0.042, "energy_above_hull_meV_per_atom": 136, "cohesive_energy_eV_per_atom": 2.6, "band_gap_eV": 0.0, "states_at_fermi_level_per_eV_per_atom": 0.37, "unenhanced_sommerfeld_coefficient_mJ_per_K2_per_mol_of_atoms": 0.86, "density_g_per_cm3": 5.03, "volume_Å3_per_atom": 25.04, "magnetic_order": "none", "formation_energy_with_spin_orbit_eV_per_atom": -0.042, "band_gap_with_spin_orbit_eV": 0.0, "states_at_fermi_level_with_spin_orbit_per_eV_per_atom": 0.36, "dimensions_of_bonding": 3, "is_polar": false, "nearest_neighbours_Å": {"Mg–Sn": 2.99}, "neighbours": {"Mg1": "6 Sn (4 at 3.02 and 2 at 3.12 Å) and 6 Mg (2 at 3.37 and 4 at 3.43 Å)", "Mg2": "6 Sn (2 at 3.01, 2 at 3.02 and 2 at 3.08 Å) and 4 Mg (1 at 3.37, 2 at 3.39 and 1 at 3.43 Å)", "Mg3": "6 Sn (2 at 2.99, 2 at 3.02 and 2 at 3.05 Å) and 5 Mg (2 at 3.39, 2 at 3.43 and 1 at 3.45 Å)", "Sn1": "5 Mg (2 at 3.01, 2 at 3.05 and 1 at 3.12 Å) and 6 Sn (2 at 3.27, 2 at 3.46 and 2 at 3.50 Å)", "Sn2": "5 Mg (1 at 2.99, 3 at 3.02 and 1 at 3.08 Å) and 6 Sn at 3.26 to 3.55 Å"}, "lowest_mixture_of_other_formulas": [{"formula": "Mg2Sn", "space_group": "Fm-3m", "share_of_atoms": 0.682, "formation_energy_eV_per_atom": -0.26, "structure_is_from": "the Materials Project"}, {"formula": "Sn", "share_of_atoms": 0.318}], "energy_above_that_mixture_meV_per_atom": 136}, "structure": {"cell": {"a": 9.352, "b": 10.171, "c": 5.923, "beta": 102.13}, "sites": [["Mg", "2a", 0, 0, 0], ["Mg", "4g", 0, 0.3314, 0], ["Mg", "4h", 0, 0.1696, 0.5], ["Sn", "4i", 0.2567, 0, 0.7373], ["Sn", "8j", 0.2461, 0.3396, 0.7418]], "relaxed_in": "r²SCAN", "before_relaxation": {"source": "a calculated one from the Alexandria database", "space_group": "C2/m", "cell": {"a": 8.071, "b": 11.701, "c": 6.133, "beta": 106.13}, "sites": [["Mg", "2a", 0, 0, 0], ["Mg", "4g", 0, 0.2712, 0], ["Mg", "4h", 0, 0.145, 0.5], ["Sn", "4i", 0.3121, 0, 0.783], ["Sn", "8j", 0.1948, 0.3693, 0.6935]]}}, "notes_on_the_results": {"notes": ["DFT reaches this structure both by itself and after a learned potential has taken the relaxation's first steps. No distortion of lower symmetry was looked for, except any that an order of spins or orbitals brings, so the crystal may be unstable against one.", "The crystal's relaxation moved far from the starting structure.", "No moments survive from a start with parallel spins."]}, "run_times": {"relaxation_and_ground_state": ["The learned potential PET-MAD, first guess at the structure, which DFT may not use (11 atoms): 21 s on 4 vCPUs (Intel Xeon).", "r²SCAN single point, 3 runs (11 atoms): from 15 s (120 k-points, light settings) to 26 s (36 k-points, spin-polarised) on 4 vCPUs (Intel Xeon), summing to 65 s.", "r²SCAN single point, 2 runs (11 atoms): 17 s (336 k-points) and 17 s (120 k-points, spin-polarised, light settings) on 16 vCPUs (Intel Xeon).", "r²SCAN relaxation, 4 runs (11 atoms): from 9 s (60 k-points, 4 steps) to 25 s (336 k-points, 4 steps) on 16 vCPUs (Intel Xeon), summing to 65 s.", "r²SCAN single point with band energies (11 atoms, 196 k-points, bands at 266 k-points): 33 s on 16 vCPUs (Intel Xeon).", "r²SCAN single point with density of states (11 atoms, 75 k-points, 600-point k-mesh for the density of states): 14 s on 16 vCPUs (Intel Xeon).", "r²SCAN+SOC single point with density of states (11 atoms, 75 k-points, 600-point k-mesh for the density of states): 39 s on 16 vCPUs (Intel Xeon).", "Together these used 55 vCPU-minutes."]}}